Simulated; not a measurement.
{"formula": "RbInAs2O7", "space_group": "P-1", "property": "effective masses", "method": {"name": "r²SCAN without spin–orbit coupling or phonons, as the bare bands' conductivity masses, averaged over each edge's carriers at 300 K", "program": "The DFT code and BoltzTraP2 26.3.1", "known_error": "We have no test on bands as narrow as its holes', whose masses depend strongly on the functional, and whose real carriers often hop as small polarons, while in our tests the electrons' masses of 12 semiconductors were 8% off HSE06's."}, "notes": ["A carrier's mass is the harmonic mean over directions.", "The distance to the next band is the least at one k-point, among the states within 0.1 eV of the edge.", "A density-of-states mass gives the effective density of states at 300 K, and can lie under the conductivity mass where a band isn't parabolic.", "Values are capped at 50 mₑ. A heavier mass is only rough, and the interpolation's noise can make it far too light.", "Coordinates of k are in the reciprocal axes of the conventional cell.", "The remaining notes are on the crystal's structure and ground state.", "The gap in r²SCAN is typically 20 to 30% too narrow, by our tests."], "values": {"electron_mass_mₑ": 0.45, "electron_masses_by_direction_mₑ": {"at 14° from c": 0.43, "at 14° from a": 0.45, "at 8° from the normal to the ac plane": 0.46}, "electron_density_of_states_mass_mₑ": 0.44, "effective_density_of_conduction_states_at_300_K_per_cm3": 7.4e+18, "conduction_bottom_at": "Γ", "distance_to_the_next_conduction_band_eV": 1.47, "hole_mass_mₑ": 35, "hole_masses_by_direction_mₑ": {"at 19° from [011]": 17, "at 23° from b": "over 50", "at 8° from the normal to the bc plane": "over 50"}, "hole_density_of_states_mass_mₑ": 16, "effective_density_of_valence_states_at_300_K_per_cm3": 1.7e+21, "valence_top_at": "near k = (0.37, 0.38, 0.25)", "distance_to_the_next_valence_band_eV": 0.0}, "structure": {"cell": {"a": 7.874, "b": 8.701, "c": 10.54, "alpha": 88.76, "beta": 89.9, "gamma": 74.3}, "sites": [["Rb", "2i", 0.1613, 0.4586, 0.1805], ["Rb", "2i", 0.1906, 0.943, 0.3143], ["In", "2i", 0.2346, 0.2318, 0.6015], ["In", "2i", 0.2372, 0.7386, 0.9055], ["As", "2i", 0.127, 0.6687, 0.6016], ["As", "2i", 0.1556, 0.1489, 0.9263], ["As", "2i", 0.4305, 0.3267, 0.8592], ["As", "2i", 0.448, 0.7982, 0.6319], ["O", "2i", 0.0064, 0.2835, 0.0081], ["O", "2i", 0.0081, 0.7788, 0.4836], ["O", "2i", 0.0772, 0.7744, 0.7347], ["O", "2i", 0.1062, 0.1755, 0.7718], ["O", "2i", 0.107, 0.4846, 0.617], ["O", "2i", 0.1896, 0.9653, 0.9871], ["O", "2i", 0.2672, 0.4927, 0.8726], ["O", "2i", 0.3327, 0.9751, 0.574], ["O", "2i", 0.3424, 0.2591, 0.4178], ["O", "2i", 0.3485, 0.6584, 0.5647], ["O", "2i", 0.3608, 0.1878, 0.9556], ["O", "2i", 0.3752, 0.6635, 0.0849], ["O", "2i", 0.4529, 0.7683, 0.7898], ["O", "2i", 0.4547, 0.2533, 0.7121]], "relaxed_in": "r²SCAN", "starting_structure": "a calculated one from the Materials Project"}, "ground_state": {"method": "r²SCAN", "program": "dft", "energy_above_hull_meV_per_atom": 0, "magnetic_order": "none"}, "notes_on_the_results": {"notes": ["Holes, whose edge lies at a point near k = (0.37, 0.38, 0.25): 17.2 mₑ at 19° from [011], 51 at 23° from b and 120 at 8° from the normal to the bc plane, with a harmonic mean of 34.7. Their density-of-states mass, with all bands and valleys, is 16.3 mₑ. At the edge's own wavevector, the next band lies 0.10 eV lower. Among the states within 0.1 eV of the edge, that vertical distance falls to zero."]}, "run_times": {"this_property": ["r²SCAN single point with band energies, 6 runs (44 atoms, 18 k-points): from 10 s (bands at 1 k-point) to 1.7 min (bands at 320 k-points) on 16 vCPUs (AMD EPYC), summing to 6.7 min.", "BoltzTraP2, band interpolation and Boltzmann transport (44 atoms, 15 bands, 539 irreducible k-points): 8 s on 4 vCPUs (AMD EPYC).", "Together these used 1.8 vCPU-hours."]}}